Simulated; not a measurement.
{"formula": "Hf6NiGa2", "space_group": "P-62m", "property": "pair of antisites", "of": {"defect": "Ga and Ni on each other's sites", "charge": 0}, "method": {"name": "r²SCAN supercell, relaxed in a fixed cell", "program": "dft", "known_error": "It wasn't checked against measurement; in our tests larger cells changed it by up to 0.52 eV, and may change it by more where the two atoms aren't neighbours or leave their sites."}, "notes": ["Two nearby atoms of unlike elements, from among Ga, Hf and Ni, were exchanged in a supercell of 54 atoms that repeats every 10.2 Å, and all atoms were relaxed in the fixed cell.", "An element's sites are numbered in the order in which the structure lists them.", "The values leave out spin–orbit coupling."], "structure": {"cell": {"a": 7.72, "c": 3.343}, "sites": [["Hf", "3f", 0.4018, 0, 0], ["Hf", "3g", 0.7475, 0, 0.5], ["Ni", "1a", 0, 0, 0], ["Ga", "2d", "1/3", "2/3", 0.5]], "relaxed_in": "r²SCAN", "starting_structure": "a calculated one from the Open Quantum Materials Database"}, "values": {"energy_to_exchange_two_nearby_atoms_eV": 1.26}, "ground_state": {"method": "r²SCAN", "program": "dft", "energy_above_hull_meV_per_atom": 0, "magnetic_order": "none"}, "notes_on_the_results": {"notes": ["The cheapest pair is Ga–Ni (4.76 Å), whose exchange takes 1.26 eV.", "The mean distance to the atoms that were nearest to each site goes from 2.90 to 2.87 Å with Ni on Ga's site (9 Hf, which end at 2.67 to 3.05 Å) and from 2.57 to 2.70 Å with Ga on Ni's site (6 Hf). The only distance that shortens by 0.4 Å or more, to under 3.6 Å, is Ga–Ni, from 3.34 to 2.71 Å.", "A learned potential (PET-OMat) gave DFT its first guesses, and found no other low minimum by pushing the atoms around this pair, leaving aside any in which it goes back. Also relaxed: Ga–Hf2 (2.94 Å), 0.07 eV higher; Ga–Hf1 (2.89 Å), 0.52 eV higher; Hf2–Ni (2.57 Å), 1.07 eV higher. Part of that comparison is only on the relaxation's coarser k-points. A further pair was relaxed only with that potential, which puts Hf1–Ni (3.10 Å) higher, though it can misrank them."]}, "run_times": {"this_property": ["The learned potential PET-OMat, relaxations of a supercell with an antisite pair (54 atoms, 5 defect positions): 36 s on 16 vCPUs (AMD EPYC).", "r²SCAN relaxation in a fixed cell, 5 runs (54 atoms, 3×3×3 k-mesh): from 2.6 min (6 steps) to 5.5 min (8 steps) on 16 vCPUs (AMD EPYC), summing to 19 min.", "r²SCAN single point, 12 runs: from 88 s (9 atoms, 1,050 k-points) to 12 min (54 atoms, 175 k-points) on 16 vCPUs (AMD EPYC), summing to 81 min.", "r²SCAN single point (9 atoms, 162 k-points): 21 s on 4 vCPUs (AMD EPYC).", "Together these used 27 vCPU-hours.", "Its runs, timed or not, include those on the perfect crystal."]}}